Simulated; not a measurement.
{"formula": "AcGeBO5", "space_group": "P3_121", "property": "electric field gradients and quadrupole couplings", "method": {"name": "r²SCAN", "program": "dft", "known_error": "In our tests on 74 crystals, 83 quadrupole couplings of various elements lay typically 10% from the measured ones, and within 25% four times in five, though small ones can be far off."}, "notes": ["The gradients are for atoms at rest. Vzz is the tensor's principal value of largest size. A coupling is the size of eQVzz/h, for the isotope's tabulated quadrupole moment Q (Stone, IAEA, INDC(NDS)-0833, 2021). A site's number counts its element's sites in the structure's order.", "We haven't compared a gradient at Ac with measurement, so the known error doesn't cover it.", "The values leave out spin–orbit coupling.", "The remaining notes are on the crystal's structure and ground state.", "The gap in r²SCAN is typically 20 to 30% too narrow, by our tests."], "caution": "Some of these results are doubtful; see the notes after them.", "values": {"sites": {"Ac": {"Vzz_1e21_V_per_m2": -39.6, "asymmetry": 0.37}, "Ge": {"Vzz_1e21_V_per_m2": -10.4, "asymmetry": 0.93, "isotope": "73Ge", "quadrupole_coupling_size_MHz": 49.1, "highest_NQR_line_MHz": 7.59}, "B": {"Vzz_1e21_V_per_m2": 0.39, "asymmetry": 0.78, "Vzz_axis": "at 77° to its shortest bond (to O)", "isotope": "11B", "quadrupole_coupling_size_MHz": 0.385, "highest_NQR_line_MHz": 0.211}, "O1": {"Vzz_1e21_V_per_m2": 9.73, "asymmetry": 0.45, "isotope": "17O", "quadrupole_coupling_size_MHz": 6.02, "highest_NQR_line_MHz": 1.74}, "O2": {"Vzz_1e21_V_per_m2": 9.05, "asymmetry": 0.16, "isotope": "17O", "quadrupole_coupling_size_MHz": 5.6, "highest_NQR_line_MHz": 1.67}, "O3": {"Vzz_1e21_V_per_m2": 8.71, "asymmetry": 0.69, "isotope": "17O", "quadrupole_coupling_size_MHz": 5.39, "highest_NQR_line_MHz": 1.5}}}, "structure": {"cell": {"a": 7.112, "c": 7.027}, "sites": [["Ac", "3a", 0.3948, 0, "1/3"], ["Ge", "3b", 0.4131, 0, "5/6"], ["B", "3a", 0.8919, 0, "1/3"], ["O", "3b", 0.973, 0, "5/6"], ["O", "6c", 0.1431, 0.6034, 0.3392], ["O", "6c", 0.1514, 0.3361, 0.0166]], "relaxed_in": "r²SCAN", "starting_structure": "a guess, made by putting other elements into another crystal's structure, and relaxing or resizing it with learned potentials"}, "ground_state": {"method": "r²SCAN", "program": "dft", "energy_above_hull_meV_per_atom": 0, "magnetic_order": "none"}, "notes_on_the_results": {"notes": ["By Löwdin's projections, B's p orbital along the axis of Vzz holds 0.57 electrons, and the two across it 0.60 each on average. These counts move charge from anions to cations, so they compare only between sites with like neighbours, and to about 0.03 electron. In our tests an imbalance of under 0.2 electron followed the gradient poorly.", "Where the asymmetry is near 1, Vzz's sign and axis say little.", "The remaining notes are on the crystal's structure and ground state.", "The crystal's relaxation moved far from the starting structure.", "The crystal's relaxation began in space group P3_1 with 24 atoms in the primitive cell, and ended within 0.03 Å of the higher symmetry of space group P3_121."]}, "run_times": {"this_property": ["r²SCAN single point with electric field gradients (24 atoms, 150 k-points): 11 s on 16 vCPUs (AMD EPYC).", "r²SCAN single point (24 atoms, 150 k-points): 28 s on 16 vCPUs (Intel Xeon).", "Together these used 10 vCPU-minutes."]}}